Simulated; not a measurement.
{"formula": "Al2Sn(BO3)2F2", "space_group": "I4_1/amd", "property": "point defect", "of": {"defect": "interstitial H"}, "method": {"name": "HSE06 supercell at one k-point, with the atoms held where r²SCAN left them after a search in PBEsol, and corrected for its size", "program": "VASP 6.6.1, with our DFT code for the band gap and the permittivities, and pydefect 0.10.1 for the correction", "known_error": "Hydrogen's levels were 0.09 eV from measured ones on average in eight semiconductors, though in wide gaps it came out deep where a shallow state is also seen."}, "notes": ["Charges from +1 to −1 were calculated, in a supercell of 52 atoms whose images lie 9.8 Å apart. There, at one mean-value k-point, away from Γ, VASP relaxed twelve defect structures with PBEsol, and then, with r²SCAN, the best at each charge that the defect held. A relaxation stops, often at its first step in the second functional, once it is predicted to gain under 4 meV more in the first or 8 meV in the second, and that gain is counted. One that runs out of steps may have up to 50 meV left. The size correction (after Kumagai and Oba) uses a static permittivity of 4.4 to 6.1 by axis.", "Only its likeliest places were calculated, so a lower one may have been missed. Only the nearest neighbours are listed, so longer bonds may be left out.", "The remaining notes are on the crystal's structure and ground state.", "The gap in r²SCAN is typically 20 to 30% too narrow, by our tests."], "caution": "Some of these results are doubtful; see the notes after them.", "structure": {"origin_choice": 2, "cell": {"a": 11.868, "c": 10.301}, "sites": [["Al", "16f", 0.1229, 0, 0], ["Sn", "8e", 0, 0.25, 0.1565], ["B", "16h", 0, 0.0851, 0.7761], ["O", "16h", 0, 0.0138, 0.8801], ["O", "32i", 0.0957, 0.1276, 0.72], ["F", "16g", 0.2294, 0.4794, 0.875]], "relaxed_in": "r²SCAN", "starting_structure": "a measured one from the Crystallography Open Database"}, "values": {"host_band_gap_eV": 5.33, "stable_charges": [1, -1], "transition_levels": [{"charges": "+1/-1", "above_valence_band_eV": 3.06, "below_conduction_band_eV": 2.27}]}, "ground_state": {"method": "r²SCAN", "program": "our DFT code", "energy_above_hull_meV_per_atom": 0, "magnetic_order": "none"}, "notes_on_the_results": {"notes": ["VASP then ran HSE06 on three of the defect's structures and on the perfect cell, with the atoms held. Those are the states that were stable in r²SCAN or might become so, and the hybrid hasn't tested any other charge. The valence-band top is the perfect cell's highest level, moved by r²SCAN's step from its k-point to the true top, and the gap of 5.3 eV is HSE06's by our DFT code. These values leave out spin–orbit coupling, which narrows the ground state's gap by 0.02 eV.", "As the Fermi level rises through the gap, the defect's charge goes from +1 to −1. (+1/−1) lies 3.06 eV above the valence-band top and 2.27 eV below the conduction-band bottom. It takes more than one electron at once (negative U), and there the charge 0 lies 0.17 eV higher.", "Counting from the valence-band top, the study from r²SCAN's energies, in the same gap, has (+1/−1) at 2.96 eV.", "At a charge of +1, it has 1 O at 0.97 Å. At a charge of −1, it has 1 B at 1.25 Å.", "HSE06 often makes so wide a gap too narrow, by a few tenths of an eV or, in the widest, by over 2 eV, so levels may lie further from one edge or both than is given, and one just inside the true gap may be missed."]}, "run_times": {"this_property": ["Our DFT code, r²SCAN single point (52 atoms, 3×3×3 k-mesh): 24 s on 4 vCPUs (AMD EPYC).", "Our DFT code, HSE06 single point (52 atoms, 2×2×2 k-mesh): 1.7 min on 16 vCPUs (AMD EPYC).", "Our DFT code, r²SCAN single point with band energies (52 atoms, 3×3×3 k-mesh, bands at 4 k-points): 11 s on 16 vCPUs (AMD EPYC).", "Our DFT code, r²SCAN DFPT Γ-point phonons, permittivity and Born charges with their ground state (52 atoms, 3×3×3 k-mesh, further k-points of its own for the field's response): 2.6 min on 16 vCPUs (AMD EPYC).", "pydefect, finite-size charge corrections, 14 runs: 2 to 4 s each on 4 vCPUs (AMD EPYC), summing to 37 s.", "Its runs, timed or not, include those on the perfect crystal, and the semilocal search for the defect's structures."]}}